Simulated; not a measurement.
{"formula": "Nb5Si", "space_group": "Cmmm", "property": "electric field gradients and quadrupole couplings", "method": {"name": "r²SCAN", "program": "dft", "known_error": "In our tests on 74 crystals, 83 quadrupole couplings of various elements lay typically 10% from the measured ones, and within 25% four times in five, though small ones can be far off."}, "notes": ["The gradients are for atoms at rest. Vzz is the tensor's principal value of largest size. A coupling is the size of eQVzz/h, for the isotope's tabulated quadrupole moment Q (Stone, IAEA, INDC(NDS)-0833, 2021). A site's number counts its element's sites in the structure's order."], "caution": "Some of these results are doubtful; see the notes after them.", "structure": {"cell": {"a": 4.37, "b": 13.571, "c": 3.481}, "sites": [["Nb", "2a", 0, 0, 0], ["Nb", "4i", 0, 0.3365, 0], ["Nb", "4j", 0, 0.1586, 0.5], ["Si", "2c", 0.5, 0, 0.5]], "relaxed_in": "r²SCAN", "starting_structure": "a calculated one from the Alexandria database"}, "values": {"sites": {"Nb1": {"Vzz_1e21_V_per_m2": -6.72, "asymmetry": 0.39, "Vzz_axis": "along b", "isotope": "93Nb", "quadrupole_coupling_size_MHz": 52.0, "highest_NQR_line_MHz": 8.56}, "Nb2": {"Vzz_1e21_V_per_m2": 1.37, "asymmetry": 0.43, "Vzz_axis": "along c", "isotope": "93Nb", "quadrupole_coupling_size_MHz": 10.6, "highest_NQR_line_MHz": 1.73}, "Nb3": {"Vzz_1e21_V_per_m2": 4.02, "asymmetry": 0.61, "Vzz_axis": "along a", "isotope": "93Nb", "quadrupole_coupling_size_MHz": 31.1, "highest_NQR_line_MHz": 5.02}, "Si": {"Vzz_1e21_V_per_m2": 0.35, "asymmetry": 0.44}}}, "ground_state": {"method": "r²SCAN", "program": "dft", "energy_above_hull_meV_per_atom": 115, "magnetic_order": "none"}, "notes_on_the_results": {"notes": ["By Löwdin's projections, Nb1's d orbitals hold 4.38 electrons, and dxy + dx²−y² − (dxz + dyz)/2 − dz² is −0.25, with z along the axis of Vzz; Nb2's d orbitals hold 4.31 electrons, and dxy + dx²−y² − (dxz + dyz)/2 − dz² is +0.03, with z along the axis of Vzz; Nb3's d orbitals hold 4.38 electrons, and dxy + dx²−y² − (dxz + dyz)/2 − dz² is −0.03, with z along the axis of Vzz. These counts move charge from anions to cations, so they compare only between sites with like neighbours, and to about 0.03 electron. A positive imbalance makes Vzz more positive, but uneven p orbitals, which aren't counted, often outweigh it.", "At Si, a coarser mesh of k-points may change the gradient by up to a quarter, or by 0.04 × 10²¹ V/m² where it is small."]}, "run_times": {"this_property": ["r²SCAN single point with electric field gradients (6 atoms, 3,822 k-points): 12 s on 16 vCPUs (AMD EPYC).", "r²SCAN single point with electric field gradients (6 atoms, 1,800 k-points): 26 s on 4 vCPUs (AMD EPYC).", "r²SCAN single point (6 atoms, 864 k-points): 28 s on 4 vCPUs (AMD EPYC).", "Together these used 6.8 vCPU-minutes."]}}